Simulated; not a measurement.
{"formula": "HfRhSb", "space_group": "F-43m", "property": "Seebeck coefficient against doping and temperature", "of": {"carriers": "electrons"}, "method": {"name": "Boltzmann equation at a constant relaxation time, on r²SCAN's bands with spin–orbit coupling", "program": "The DFT code and BoltzTraP2 26.3.1", "known_error": "In our only tests with gaps over 1 eV in r²SCAN, on three oxides and TiCoSb, whose gaps reach 2.2 eV, it fell short of all 14 measured coefficients, typically by a third."}, "notes": ["BoltzTraP2 interpolated the bands from 166 k-points that symmetry leaves distinct, and misses further points near the edges by about 3 meV.", "In an intermetallic compound of a transition metal, HSE06 can make the gap far too wide.", "Each mass is that of one parabolic band with as many electrons and the same conductivity or Seebeck coefficient. Those are of the electrons alone, and count the undoped crystal's own among them.", "While one sign of carrier conducts, the coefficient depends on how the relaxation time changes with energy, and not on its length. The second set of values has scattering in proportion to the density of states, which in doped crystals missed measurements by more, nearly always falling short, and sometimes had the wrong sign.", "Doping only moves the Fermi level in the static crystal's bands, which is crude at 10²¹ per cm³. Phonon drag and polarons are left out, and whether the crystal can be so doped or so heated isn't calculated.", "The remaining notes are on the crystal's structure and ground state.", "The gap in r²SCAN is typically 20 to 30% too narrow, by our tests."], "caution": "Some of these results are doubtful; see the notes after them.", "values": {"net_doping_per_cm3": [1e+18, 1e+19, 1e+20, 1e+21], "seebeck_coefficient_microvolt_per_K": {"300 K": [-643, -445, -251, -91], "600 K": [-733, -535, -338, -155], "900 K": [-688, -585, -389, -198]}, "seebeck_coefficient_with_scattering_by_density_of_states_microvolt_per_K": {"300 K": [-598, -400, -210, -68], "600 K": [-690, -492, -296, -123], "900 K": [-527, -541, -347, -162]}, "conductivity_over_relaxation_time_1e18_per_ohm_m_s": {"300 K": [0.022, 0.22, 2.2, 23], "600 K": [0.023, 0.23, 2.3, 23], "900 K": [0.025, 0.23, 2.3, 24]}, "undoped_seebeck_coefficient_microvolt_per_K": {"600 K": 378, "900 K": 230}, "undoped_seebeck_coefficient_with_scattering_by_density_of_states_microvolt_per_K": {"600 K": 774, "900 K": 502}, "undoped_conductivity_over_relaxation_time_1e18_per_ohm_m_s": {"600 K": 0.00013, "900 K": 0.012}, "undoped_carriers_of_each_sign_per_cm3": {"600 K": 1900000000000000.0, "900 K": 1.8e+17}, "fermi_level_above_the_conduction_band_bottom_eV": {"300 K": [-0.13, -0.07, 0.0, 0.11], "600 K": [-0.31, -0.19, -0.07, 0.09], "900 K": [-0.51, -0.33, -0.15, 0.06]}, "conductivity_mass_in_electron_masses": {"300 K": [1.3, 1.3, 1.3, 1.2], "600 K": [1.2, 1.2, 1.2, 1.2], "900 K": [1.2, 1.2, 1.2, 1.2]}, "seebeck_mass_in_electron_masses": {"300 K": [3.2, 3.2, 3.2, 3.2], "600 K": [3.2, 3.2, 3.2, 3.2], "900 K": [3.2, 3.2, 3.2, 3.2]}, "highest_power_factor_over_relaxation_time_1e10_W_per_m_K2_s": {"300 K": 20, "600 K": 56, "900 K": 94}, "doping_at_that_power_factor_per_cm3": {"300 K": 6e+20, "600 K": 1e+21, "900 K": 1e+21}, "seebeck_coefficient_at_that_power_factor_microvolt_per_K": {"300 K": -119, "600 K": -155, "900 K": -198}, "gap_of_these_bands_eV": 1.21}, "structure": {"cell": {"a": 6.265}, "sites": [["Hf", "4a", 0, 0, 0], ["Rh", "4c", 0.25, 0.25, 0.25], ["Sb", "4b", 0.5, 0.5, 0.5]], "relaxed_in": "r²SCAN", "starting_structure": "a calculated one from the Open Quantum Materials Database"}, "ground_state": {"method": "r²SCAN", "program": "dft", "energy_above_hull_meV_per_atom": 0, "magnetic_order": "none"}, "notes_on_the_results": {"notes": ["The undoped crystal's own electrons and holes change the coefficient by 10 μV/K or more up to 10¹⁸ per cm³ at 900 K, and the second set's often at heavier doping and lower temperature too. Those values hang on the gap, and on giving electrons and holes the same relaxation time. HSE06 gives these bands a gap of 1.44 eV.", "The bands have a gap of 1.21 eV, against a gap of 1.24 eV without spin–orbit coupling.", "Within 0.3 eV of their bottom, the conduction bands have minima at X (3 valleys). Valleys with a barrier of under 15 meV between them count as one.", "The undoped values hang on the gap, and the coefficient above all on the assumption that electrons and holes have the same relaxation time. At 600 K they hold only for a perfect crystal, since a real one's defects can outnumber so few carriers. At 600 K the coefficient can be tens of μV/K off, since the sums count no state over 18 kT from the Fermi level. At 300 K the gap is too wide for the sums to give them.", "The highest power factor is sought among the dopings of 10¹⁷ to 10²¹ per cm³ that give the coefficient the carriers' own sign, and leave the Fermi level within 0.5 eV of the gap. At 600 and 900 K it is still rising at one of those limits.", "The remaining notes are on the crystal's structure and ground state.", "Learned potentials relaxed some other structures of this formula and put them higher, and DFT didn't calculate them, so one may still be lower."]}, "run_times": {"this_property": ["r²SCAN+SOC single point with band energies, 3 runs (3 atoms, 5×5×5 k-mesh): from 10 s (bands at 61 k-points) to 22 s (bands at 110 k-points) on 4 vCPUs (AMD EPYC), summing to 43 s.", "BoltzTraP2, band interpolation and Boltzmann transport (3 atoms, 10 bands, 166 irreducible k-points): 14 s on 4 vCPUs (Intel Xeon).", "BoltzTraP2, band interpolation and search for valleys (3 atoms, 10 bands, 166 irreducible k-points): 6 s on 4 vCPUs (Intel Xeon).", "Together these used 4.2 vCPU-minutes."]}}